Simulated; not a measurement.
{"formula": "AlSb", "space_group": "F-43m", "property": "the optical frequencies, with the atoms that move in each", "method": {"name": "lattice dynamics at Γ, starting from the crystal as relaxed in LAK", "program": "VASP 6.6.1", "run_in": "LAK", "as_run": ["VASP calculated the vibrations at Γ from displacements in LAK, for the relaxed crystal."], "in_general": "The harmonic frequencies at the zone centre of the primitive cell are calculated in the ground state's own method and magnetic order, for a metal or an insulator. They leave out the longitudinal shift, anharmonicity and the rest of the zone, so they can't show that a crystal is stable. Against 15 or more crystals' measurements, r²SCAN's and HSE06's highest frequency was typically 2 or 3% off, more if soft. Our DFT code gives the force constants, or VASP the forces on displaced atoms, from which our own scripts take them. The scripts impose the crystal's symmetry and the acoustic sum rule, and find the modes."}, "notes": ["VASP calculated the vibrations at Γ from displacements in LAK, for the relaxed crystal."], "values": {"lowest_optical_vibration_at_Γ_in_cm⁻¹": 317, "highest_vibration_at_Γ_without_the_longitudinal_shift_in_cm⁻¹": 317}, "structure": {"cell": {"a": 6.272}, "sites": [["Al", "4a", 0, 0, 0], ["Sb", "4c", 0.25, 0.25, 0.25]], "relaxed_in": "LAK", "starting_structure": "a measured one from the Crystallography Open Database"}, "notes_on_the_results": {"notes": ["Optical vibrations at Γ in cm⁻¹: 317 (×3). Its kinetic energy is 82% Al and 18% Sb. In a polar crystal these are the transverse frequencies.", "Each element's frequency in cm⁻¹, if one of its atoms moved in every primitive cell, all in step, with the other atoms held, as a root mean square over sites and directions: Al 287 and Sb 135. The root mean square of all the frequencies at Γ, with the three acoustic ones as zero, is 224 cm⁻¹."]}, "run_times": {"this_calculation": ["VASP, LAK forces in one displaced cell for Γ phonons, 2 runs (2 atoms, 6×6×6 k-mesh): 27 to 31 s each on 16 vCPUs."]}}